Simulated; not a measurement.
{"formula": "LiNdTiO4", "space_group": "P4/nmm", "property": "refractive index and optical absorption", "method": {"name": "r²SCAN by independent particles, moved to HSE06's gap, without excitons, local fields, phonons or spin–orbit coupling", "program": "our DFT code"}, "notes": ["The 4f electrons of Nd are held in the core, so every transition from or to them is missing, and the real crystal can absorb light below these onsets.", "The onsets share the error of HSE06's gap. In our tests on 35 oxides of early transition metals to which it gave over 4 eV, HSE06's gap was always wider than the measured one, mostly an edge of absorption, by 1.0 eV on average.", "The remaining notes are on the crystal's structure and ground state.", "Nd is calculated as trivalent, with its 4f electrons held in the core, so their moment and levels are left out. Its PAW file is pslibrary's, regenerated with an added f projector that was set by agreement with VASP.", "The gap in r²SCAN is usually too narrow, but the 4f levels that are left out, above all Pr's and Tb's, can really lie inside a wide gap, and make the real one narrower still."], "values": {"refractive_index_at_long_wavelengths": 2.05, "electronic_permittivity": 4.2, "refractive_index_at_589_nm": 2.1, "refractive_index_at_589_nm_by_polarisation": {"across c": 2.09, "along c": 2.12}, "birefringence_at_long_wavelengths": 0.032, "birefringence_at_589_nm": 0.026, "abbe_number": 31, "onset_of_direct_absorption_at_1_per_μm_eV": 4.38, "onset_above_band_gap_eV": 0.31, "onset_of_direct_absorption_at_10_per_μm_eV": 5.31, "direct_absorption_at_589_nm_per_μm": 0, "efficiency_of_an_ideal_solar_cell_0.5_μm_thick_by_direct_absorption_percent": 0.0}, "structure": {"origin_choice": 2, "cell": {"a": 3.712, "c": 12.152}, "sites": [["Li", "2a", 0.75, 0.25, 0], ["Nd", "2c", 0.25, 0.25, 0.3833], ["Ti", "2c", 0.25, 0.25, 0.7925], ["O", "2c", 0.25, 0.25, 0.576], ["O", "2c", 0.25, 0.25, 0.939], ["O", "4f", 0.75, 0.25, 0.2485]], "relaxed_in": "r²SCAN", "starting_structure": "a calculated one from the Materials Project"}, "ground_state": {"method": "r²SCAN", "program": "our DFT code", "energy_above_hull_meV_per_atom": 14, "magnetic_order_without_4f_moments": "none"}, "notes_on_the_results": {"notes": ["Every transition is moved up by 1.20 eV, which makes the least direct gap 4.14 eV, as in HSE06. The band gap in HSE06 is 4.07 eV, and without phonons nothing is absorbed between the two.", "The transition across r²SCAN's least direct gap, at Γ, is weak: its Kane energy 2|p|²/m is 0.04 eV, as a mean over polarisations (0.06 across c and 0.00 along c). Several states lie at each end, and the Kane energy is summed over those at one end. The first transition at that point whose mean Kane energy is 1 eV or more lies 0.29 eV higher.", "Some polarisation reaches 1 per μm at 4.19 eV, and at 5.31 eV all of them do, a spread of 1.12 eV. By axis, it is first reached at 4.19 eV across c and 5.31 eV along c. In between, the strongest absorption falls back to 1.2 per μm, at 4.34 eV.", "Up to 11 eV, the mean ε₂, smoothed, has peaks of 3.8 at 6.1 eV, 6.9 at 8.1 eV and 7.8 at 9.4 eV."], "on_the_method": {"known_error": "We have no test with 4f electrons held in the core, and in our tests on 54 other crystals with direct gaps over 1.2 eV, it missed the refractive index measured below the gap by 3% on average."}}, "run_times": {"this_property": ["Our DFT code, HSE06 single point with band energies (14 atoms, 50 k-points, bands at 3 k-points): 50 s on 16 vCPUs (AMD EPYC).", "Our DFT code, r²SCAN single point with independent-particle optics, 2 runs (14 atoms, 128 k-points): 15 s (1 k-point for the optics, 42 empty bands) and 1.8 min (59 empty bands) on 4 vCPUs (AMD EPYC).", "Together these used 21 vCPU-minutes."]}}